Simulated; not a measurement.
{"formula": "Sn3BrF5", "space_group": "P2_1/c", "property": "dielectric response", "method": {"name": "r²SCAN perturbation theory, at 0 K", "program": "dft", "known_error": "In our tests against measurements, in r²SCAN, electronic permittivities of main-group and closed-shell compounds were typically 4% too high (65 crystals), and static ones from 20 to 40 were 16% off (20, mostly measured at room temperature)."}, "notes": ["The indices and the reflectance, at normal incidence, hold well below the gap and above the vibrations, and the polarisability is by Clausius and Mossotti's relation. A single permittivity is a mean over directions, and the single index and the reflectance follow from the mean electronic permittivity. The principal indices are listed lowest first, and the birefringence is their spread.", "Tensors have x along a and y in the plane of a and b, and a Born tensor is that of the atom at its site's listed position, with a row for each direction of the field. An element's sites are numbered in the structure's order.", "The listed frequencies are harmonic, at Γ and transverse, with each degenerate set given once. Stability away from Γ wasn't calculated.", "The values leave out spin–orbit coupling.", "The remaining notes are on the crystal's structure and ground state.", "The gap of a halide in r²SCAN is typically 25 to 35% too narrow, by our tests."], "caution": "Some of these results are doubtful; see the notes after them.", "structure": {"cell": {"a": 4.399, "b": 12.552, "c": 13.483, "beta": 109.01}, "sites": [["Sn", "4e", 0.0079, 0.1242, 0.1568], ["Sn", "4e", 0.4491, 0.1624, 0.8717], ["Sn", "4e", 0.5014, 0.6048, 0.8982], ["Br", "4e", 0.1424, 0.6167, 0.1238], ["F", "4e", 0.1021, 0.6219, 0.5123], ["F", "4e", 0.13, 0.163, 0.6551], ["F", "4e", 0.2838, 0.6082, 0.7273], ["F", "4e", 0.3671, 0.5053, 0.3783], ["F", "4e", 0.4181, 0.7211, 0.393]], "relaxed_in": "r²SCAN", "starting_structure": "a measured one from the Crystallography Open Database"}, "values": {"static_permittivity": 26.9, "electronic_permittivity": 3.91, "ionic_permittivity": 23.0, "refractive_index": 1.98, "principal_refractive_indices": [1.949, 1.99, 1.993], "birefringence": 0.044, "reflectance_below_the_gap": 0.108, "electronic_polarisability_Å3_per_formula_unit": 20.7, "static_permittivity_tensor": [[14.1, 0, 2.9], [0, 37.0, 0], [2.9, 0, 29.7]], "electronic_permittivity_tensor": [[3.82, 0, -0.05], [0, 3.97, 0], [-0.05, 0, 3.94]], "born_charges_e": [{"site": "Sn1", "mean": 3.35, "tensor": [[3.03, 0.22, -0.03], [0.29, 3.16, -0.38], [0.05, -0.26, 3.86]]}, {"site": "Sn2", "mean": 3.26, "tensor": [[2.81, 0.18, 0.04], [-0.04, 3.87, 0.19], [0.23, 0.32, 3.09]]}, {"site": "Sn3", "mean": 3.31, "tensor": [[3.26, -0.29, 0.01], [-0.13, 3.43, -0.54], [-0.07, -0.48, 3.25]]}, {"site": "Br", "mean": -1.74, "tensor": [[-1.77, -0.03, 0.11], [0.02, -1.76, -0.27], [0.16, -0.26, -1.71]]}, {"site": "F1", "mean": -1.61, "tensor": [[-1.1, -0.2, -0.19], [-0.19, -0.69, -0.38], [-0.72, -0.33, -3.03]]}, {"site": "F2", "mean": -1.65, "tensor": [[-2.14, 0.52, 0.21], [0.41, -1.46, -0.48], [0.21, -0.46, -1.35]]}, {"site": "F3", "mean": -1.62, "tensor": [[-1.37, -0.36, 0.24], [-0.35, -0.99, 0.47], [0.52, 0.54, -2.49]]}, {"site": "F4", "mean": -1.64, "tensor": [[-1.22, 0.86, -0.16], [0.94, -3.06, 0.24], [-0.17, 0.35, -0.64]]}, {"site": "F5", "mean": -1.66, "tensor": [[-1.5, -0.73, -0.23], [-0.74, -2.49, -0.54], [-0.2, -0.42, -1.0]]}], "infrared_active_frequencies_cm-1": [20, 25, 32, 38, 44, 45, 51, 54, 59, 61, 65, 65, 75, 81, 82, 87, 87, 97, 100, 109, 112, 136, 137, 147, 149, 156, 158, 165, 169, 181, 183, 205, 208, 227, 229, 247, 253, 259, 263, 289, 291, 310, 311, 331, 336, 345, 356, 381, 402, 423, 439], "permittivity_that_each_adds": [1.18, 0.56, 0.39, 0.26, 4.66, 1.3, 5.59, 0.2, 0.89, 0.9, 0.31, 0.53, 0.4, 0.02, 0.54, 0.43, 0.26, 0.05, 0.0, 0.11, 0.11, 0.13, 0.05, 0.02, 0.1, 0.26, 0.01, 0.26, 0.21, 0.23, 0.0, 0.0, 0.23, 0.03, 0.42, 0.02, 0.22, 0.16, 0.08, 0.41, 0.1, 0.54, 0.08, 0.06, 0.12, 0.12, 0.07, 0.12, 0.08, 0.12, 0.08], "other_optical_frequencies_cm-1": [16, 26, 32, 36, 36, 39, 45, 49, 49, 52, 52, 56, 62, 64, 72, 76, 78, 84, 86, 96, 99, 100, 106, 108, 124, 127, 150, 153, 157, 163, 165, 182, 194, 197, 205, 215, 238, 240, 251, 254, 269, 281, 296, 297, 313, 320, 330, 341, 343, 356, 366, 388, 407, 477], "highest_polar_longitudinal_frequency_cm-1": 477}, "ground_state": {"method": "r²SCAN", "program": "dft", "energy_above_hull_meV_per_atom": 9, "magnetic_order": "none"}, "notes_on_the_results": {"notes": ["Of the 23.0 that the ions add to the mean permittivity, 5.59 comes from the vibration at 51 cm⁻¹ (kinetic energy 61% Br and 30% Sn) and 4.66 from that at 44 cm⁻¹ (60% Sn and 32% Br). The lowest vibration that adds 0.1 or more is at 20 cm⁻¹ (48% Br, 31% Sn and 22% F), and adds 1.18. The polar vibrations' mean frequency, weighted by what each adds and taken over inverse squares, is 47 cm⁻¹.", "The lowest optical vibration's kinetic energy is 55% Br, 26% Sn and 19% F, and the highest one's 89% F and 11% Sn.", "The lowest frequency is too near zero to tell whether the crystal would distort, since for such a vibration a real one under 20 cm⁻¹ can't be told from an imaginary one.", "The structure's symmetry forbids piezoelectricity."]}, "run_times": {"this_property": ["r²SCAN DFPT Γ-point phonons, permittivity and Born charges with their ground state (36 atoms, 12 k-points, further k-points of its own for the field's response): 5.0 min on 16 vCPUs (Intel Xeon).", "r²SCAN DFPT Γ-point phonons with their ground state (36 atoms, 48 k-points): 11 min on 16 vCPUs (Intel Xeon).", "Together these used 4.3 vCPU-hours."]}}